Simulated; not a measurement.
{"formula": "Pu(SeO3)2", "space_group": "P2_1/c", "property": "Bader charges", "method": {"name": "r²SCAN+U (U = 1 eV on Pu), with Bader's analysis of the density", "program": "our DFT code", "known_error": "In our tests on over 100 crystals, our DFT code's and VASP's mean charges of an element differed by 0.01 e in the median, and by about 0.3 e at most, in perchlorates, where our DFT code's match a calculation with all the electrons."}, "notes": ["A Bader charge is not an oxidation state: in a salt it's usually smaller, and in an alloy it also counts how the atoms share the space.", "Our own script averages the atoms' charges, and gives any maximum of the density on a bond between two like atoms of a non-metal or metalloid to those atoms.", "The values leave out spin–orbit coupling.", "The remaining notes are on the crystal's structure and ground state.", "r²SCAN+U can choose the wrong magnetic order, or give one to a crystal that really has none."], "caution": "The crystal's structure or ground state is in some doubt; see the notes after the results.", "structure": {"cell": {"a": 7.03, "b": 10.748, "c": 8.551, "beta": 125.18}, "sites": [["Pu", "4e", 0.2453, 0.0969, 0.489], ["Se", "4e", 0.1967, 0.7136, 0.9289], ["Se", "4e", 0.2874, 0.0726, 0.0668], ["O", "4e", 0.0125, 0.5999, 0.9186], ["O", "4e", 0.051, 0.7441, 0.1984], ["O", "4e", 0.1648, 0.098, 0.1874], ["O", "4e", 0.3783, 0.5995, 0.9436], ["O", "4e", 0.4157, 0.2143, 0.0999], ["O", "4e", 0.4712, 0.0157, 0.7833]], "relaxed_in": "r²SCAN+U (U = 1 eV on Pu)", "starting_structure": "a calculated one from the Materials Project"}, "values": {"mean_charges_e": {"Pu": 2.65, "Se": 2.13, "O": -1.15}, "mean_basin_volumes_Å3": {"Pu": 15.7, "Se": 15.2, "O": 14.3}}, "ground_state": {"method": "r²SCAN+U", "program": "our DFT code", "energy_above_hull_meV_per_atom": 0, "magnetic_order": "ferromagnetic", "kind_of_order_is_decided_in_this_method": false}, "notes_on_the_results": {"notes": ["The remaining notes are on the crystal's structure and ground state.", "The ground state's moments on plutonium are the spins alone, without the orbital moments that spin–orbit coupling brings. The real moments on plutonium, and their order, may be quite different, or they may vanish.", "The magnetic order is undecided, since the lowest states are too close to rank with confidence.", "The gap depends on the order: in r²SCAN+U and on the same k-points, another state, with opposed spins and no net moment, has a gap that is 0.17 eV wider."]}, "run_times": {"this_property": ["Our DFT code, r²SCAN+U single point with Bader charges (36 atoms, 80 k-points, spin-polarised): 2.8 min on 16 vCPUs (AMD EPYC)."]}}